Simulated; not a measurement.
{"formula": "Ba3YbRu2O9", "space_group": "P6_3/mmc", "property": "electronic permittivity and Born charges", "method": {"name": "HSE06 perturbation theory, with the ions held, on the structure from r²SCAN", "program": "dft", "known_error": "In our tests of HSE06 on 15 magnetic insulators, beside four in which it gave no value or didn't finish, the electronic permittivity was typically 6% from the measured one, and no crystal's mean error was much over 10%, except in two compounds of Eu, whose values were 20 and 51% too high, but no tested crystal had a moment on a 4d or 5d metal."}, "notes": ["HSE06, or a U, can also open a gap in a crystal that is really a metal, and an insulator's response then doesn't apply to it.", "The values leave out spin–orbit coupling.", "The remaining notes are on the crystal's structure and ground state.", "r²SCAN binds trivalent Yb too weakly, by about 0.6 eV for each Yb atom beyond its usual error, and divalent YbCl₂ by 0.4, in our tests against measurement. It also puts Yb's filled 4f levels too high, which narrows the gap of a compound of divalent Yb or closes it.", "r²SCAN can give a metal moments that are too large, or that the real one lacks, and can choose the wrong order."], "caution": "Some of these results are doubtful; see the notes after them.", "values": {"electronic_permittivity": null, "refractive_index": null, "principal_refractive_indices": null, "birefringence": null, "reflectance_below_the_gap": null, "electronic_polarisability_Å3_per_formula_unit": null, "electronic_permittivity_tensor": null, "born_charges_e": null}, "structure": {"cell": {"a": 5.893, "c": 14.365}, "sites": [["Ba", "2b", 0, 0, 0.25], ["Ba", "4f", "1/3", "2/3", 0.0967], ["Yb", "2a", 0, 0, 0], ["Ru", "4f", "1/3", "2/3", 0.6604], ["O", "6h", 0.5116, 0.0232, 0.25], ["O", "12k", 0.1748, 0.3496, 0.5875]], "relaxed_in": "r²SCAN", "starting_structure": "a measured one from the Crystallography Open Database"}, "ground_state": {"method": "r²SCAN", "program": "dft", "energy_above_hull_meV_per_atom": 0, "magnetic_order": "ferrimagnetic", "kind_of_order_is_decided_in_this_method": false}, "notes_on_the_results": {"notes": ["No permittivity is given. In HSE06 the crystal doesn't keep its magnetic order.", "The crystal has no gap in r²SCAN, and a separate run found one of 1.37 eV in HSE06.", "The remaining notes are on the crystal's structure and ground state.", "The magnetic order is undecided, since the lowest states are too close to rank with confidence.", "With an open 4f shell on Yb, the crystal may really have a gap: in our tests r²SCAN left none in NaYbS₂, to which HSE06 gave 2.2 eV.", "The ground state leaves out spin–orbit coupling, which is strong on Ru, and can change or remove the moments, and with them the order and any gap.", "A further run with spin–orbit coupling ended with markedly other moments than the ground state's, which may or may not be the coupling's doing."]}, "run_times": {"this_property": ["HSE06 single point, with its SCF unconverged (30 atoms, 36 k-points, spin-polarised): 89 s on 16 vCPUs (AMD EPYC).", "HSE06 single point (30 atoms, 36 k-points, spin-polarised): 16 min on 16 vCPUs (AMD EPYC).", "Together these used 4.5 vCPU-hours."]}}